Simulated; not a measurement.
{"formula": "Bi4As2S3", "space_group": "P-3m1", "property": "large polarons", "method": {"name": "r²SCAN+rVV10, by Fröhlich's model and Feynman's solution of it, from the band masses, the Born charges and the vibrations at Γ, with the response to a field in r²SCAN", "program": "dft", "known_error": "In our tests on six simple semiconductors and halides, the electrons' coupling lay within 20% of the value that follows from measurements in five (listed by Devreese, arXiv:cond-mat/0004497) and was half of it in CuCl (whose measured phonon we took from memory), and holes, edges of d or f bands and compounds of Pb, Bi or Po weren't tested."}, "notes": ["Spin–orbit coupling is left out. Where an edge is made of the levels of Bi or As, other than s levels, it can change that carrier's mass severalfold, and the other values change with the mass.", "Masses are in electron masses, at the polar phonons' energy from each band edge, and α is the Fröhlich coupling. The model leaves out short-range forces, which can trap a carrier whatever its α.", "Here k is in the reciprocal vectors of the cell that is given.", "The remaining notes are on the crystal's structure and ground state.", "Without spin–orbit coupling, the gap in r²SCAN+rVV10 of a compound of Pb, Bi or Po can be far wider than the real one, as it is in PbTe and Bi₂Te₃.", "With spin–orbit coupling a gap in r²SCAN+rVV10 is usually too narrow, so it needn't be nearer the real one than the gap without."], "caution": "Some of these results are doubtful; see the notes after them.", "structure": {"cell": {"a": 4.109, "c": 16.239}, "sites": [["Bi", "2c", 0, 0, 0.3339], ["Bi", "2d", "1/3", "2/3", 0.1126], ["As", "2d", "1/3", "2/3", 0.7887], ["S", "1a", 0, 0, 0], ["S", "2d", "1/3", "2/3", 0.4179]], "relaxed_in": "r²SCAN+rVV10", "starting_structure": "a calculated one from the Alexandria database"}, "values": {"electron_frohlich_coupling": 0.655, "electron_polaron_binding_meV": 9.8, "electron_polaron_mass_m_e": 0.15, "hole_frohlich_coupling": null, "hole_polaron_binding_meV": null, "hole_polaron_mass_m_e": null, "mean_longitudinal_polar_phonon_meV": 19}, "ground_state": {"method": "r²SCAN+rVV10", "program": "dft", "energy_above_hull_meV_per_atom": 60, "magnetic_order": "none"}, "notes_on_the_results": {"notes": ["ε∞ is 25.69 and ε₀ is too large to be sure of, and 1/ε∞ − 1/ε₀, as a mean over directions, is 0.0407. The longitudinal polar modes that screen most lie between 9 and 28 meV. One mean stands for them only roughly.", "Electrons, at A: the conductivity mass is 0.13, and α uses ⟨√m⟩² = 0.19. Summed over the polar modes, α is 0.66, and with a mean phonon of 15 meV the length √(ħ/2mω) is 36.6 Å. The polaron is bound by 9.8 meV, and its mass is 0.15. With the band's anisotropy, the coupling adds to the polaron's mass, to first order, as α = 0.89 would in a round band. By direction and band, the masses run from about 0.084 to 25 or more, so one mass stands for them only roughly. At 0.19 Å⁻¹ from this edge the band is still within 0.01 eV of it, so these carriers' values are rough.", "Holes, at a point near k = (0.02, 0.06, 0.39): the conductivity mass is 0.32, and α uses ⟨√m⟩² = 0.73. Summed over the polar modes, α is 1.15, and with a mean phonon of 16 meV the length √(ħ/2mω) is 17.8 Å. The polaron is bound by 19.2 meV, and its mass is 0.46. With the band's anisotropy, the coupling adds to the polaron's mass, to first order, as α = 2.08 would in a round band. By direction and band, the masses run from about 0.10 to 20 or more, so one mass stands for them only roughly. Another valley at a point near k = (0, 0.35, 0.41), 0.07 eV further from the gap, is left out. None of these numbers for the holes counts as a value, since in some directions their band turns back short of the energy at which its mass is fitted, so that the fitted masses jump from one direction to the next.", "Each band within 0.12 eV of an edge is calculated out to 0.4 Å⁻¹ from it, and interpolated smoothly between the calculated directions. The conductivity mass is from the carriers' mean squared speed in those bands, by Boltzmann's weights. Their kT is set to two fifths of the phonons' energy, so that a parabolic band's current would be carried at that energy.", "For the coupling and the range of masses, a band is taken as a parabola in each direction, which understates α and the polaron's mass where it flattens further out. Where it doesn't reach the phonons' energy, the parabola is fitted where it comes nearest to that, and is rough. In the coupling, a split-off band counts by its Boltzmann factor at 300 K, or is left out if it's over 0.04 eV away and flat in some direction. A polaron's mass is the conductivity mass times the factor that Feynman's whole solution gives for the ellipsoid that best fits its band.", "The lowest vibration at Γ, at 3i cm⁻¹, is too near zero to tell whether the crystal would distort.", "With so narrow a calculated gap, ε∞ and a light band's mass can be far off, and the polarons' values with them.", "Spin–orbit coupling closes the gap in r²SCAN+rVV10, so these values, which leave it out, may be far off.", "The remaining notes are on the crystal's structure and ground state.", "The crystal's relaxation moved far from the starting structure."]}, "run_times": {"this_property": ["r²SCAN+rVV10 finite-difference Γ-point phonons with their ground state, 2 runs (9 atoms): 52 s (144 k-points) and 1.7 min (441 k-points) on 16 vCPUs (AMD EPYC).", "r²SCAN DFPT permittivity and Born charges with their ground state (9 atoms, 144 k-points, 972-point k-mesh for the density and further k-points of its own for the field's response): 2.9 min on 16 vCPUs (AMD EPYC).", "r²SCAN+rVV10 single point with band energies, 2 runs (9 atoms, 144 k-points): 7 s (bands at 56 k-points) and 19 s (bands at 393 k-points) on 16 vCPUs (AMD EPYC).", "r²SCAN+rVV10 single point with band energies, 5 runs (9 atoms, 144 k-points): from 7 s (bands at 1 k-point) to 61 s (bands at 562 k-points) on 4 vCPUs, summing to 1.8 min.", "Together these used 1.7 vCPU-hours."]}}